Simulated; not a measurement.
{"material": "LaRh₃ on ZnO(0001)", "family": "contacts to zinc oxide and gallium oxide", "design": {"semiconductor": "ZnO", "face": "(0001)", "contact": "LaRh3"}, "name": "LaRh₃ on ZnO(0001)", "semiconductor": "ZnO", "semiconductor_face": "(0001)", "contact": "LaRh3", "contact_structure": "relaxed from COD 1539391", "contact_space_group": "R-3m", "spin": "none, so any magnetic order is left out", "terminating_element": null, "segregated_element": null, "method": "Periodic cells of alternating semiconductor and contact, each with two interfaces and its own orientation of the contact, which takes the strain. The learned potential PET-MAD chose each cell's endings and arrangement. Our DFT code then relaxed all but the semiconductor's middle in r²SCAN (PAW, 480 eV). A barrier joins r²SCAN's Fermi level to the bulk's HSE06 band edges through the electrostatic potential in that middle, with spin–orbit coupling in the valence edge. It is the named face's, and the interface energy is the mean of that face's and the opposite one's. The interface energy is against the bulk semiconductor and the strained contact, whose strain energy is the learned potential's, at the chemical potentials given, which are in the middle of any range that is left free, and against the pure element for any added atoms. That with no reservoir has each cell at the potentials that favour it least, of those that the two crystals allow. A relaxation has settled once its forces are under 0.12 eV/Å and the next step promises under 0.03 eV, or once they are under 0.35 eV/Å and two steps have gained under 0.03 eV.", "check_against_measurements": {"summary": "This method failed its comparison with measurements on such contacts. Against published electron barriers of 28 contacts on ZnO and β-Ga₂O₃, it was 0.57 eV off (root mean square), and 0.28 eV too low on average. The difference between two contacts was 0.75 eV off, which is worse than the 0.25 eV of predicting none, as it makes barriers vary with the metal far more than measured ones do. Compounds and interface energies are unchecked. That comparison came before the search was made to favour stoichiometric faces, and a rerun of most of its cases was still worse than predicting none. The calculated gaps of ZnO and β-Ga₂O₃ are only 2.50 and 4.19 eV, against a measured 3.35 (as quoted in Allen's thesis, University of Canterbury, 2008) and 4.88 (as quoted by Mock et al., Physical Review B 96, 245205, 2017), so hole barriers are probably too low. So these values are this method's, and aren't known to be a real contact's.", "properties": {}}, "notes": ["on this polar face the barrier is rough, as the potential's slope in the semiconductor's middle is followed in a straight line to the face", "every interface is clean and at 0 K; the search lets the outer 3 to 4 Å of each crystal mix, which for a reactive metal can take up most or all of the contact, as that may be only 11 Å thick", "the search is short and can miss the lowest arrangement, and the barriers have no image lowering or band bending", "the k-mesh is shifted to leave out the zone's centre, so states at a band's very edge aren't sampled; a negative barrier means that the Fermi level lies in the band, and its size is rough", "VASP supplied the band edges' small steps from the k-mesh to the true extrema, and the spin–orbit shift", "in choosing the cells, any more or less O than a stoichiometric face has was priced at whichever end of the semiconductor's range of chemical potentials favours it least", "the search could add or remove outer atoms, so the element that meets the contact needn't be the one that usually ends this face"], "caution": "Some of these results are doubtful; see the notes after them.", "electron_barrier_eV": -0.4, "hole_barrier_eV": 2.9, "hse06_band_gap_eV": 2.5, "interface_energy_J_per_m2": -2.2, "interface_energy_with_no_reservoir_J_per_m2": -0.05, "values_are": "means over the cells", "cells_without_a_result": 0, "barrier_standard_error_eV": 0.27, "barrier_standard_error_is": "from the 0.27 eV by which such a contact's cells usually scatter", "chemical_potentials_against_the_elements_eV": {"Zn": -1.64, "O": -1.64, "La": -1.1, "Rh": -0.37}, "cells": [{"contact_face": "(0001)", "contact_strains_percent": [5.5, 5.5], "area_angstrom2": 27.3, "formula": "La8O27Rh13Zn25", "electron_barrier_eV": -0.4, "hole_barrier_eV": 2.9, "interface_energy_J_per_m2": -2.2, "rough_electron_barrier_at_the_opposite_face_eV": -0.54, "depth_of_the_deepest_atom_whose_bonding_differs_from_the_bulks_angstrom": 5.5, "k_mesh": [6, 6, 1], "largest_force_eV_per_angstrom": 0.089, "relaxation_settled": true, "thickest_mixed_layer_angstrom": 3.2, "contact_atoms": 21, "contact_atoms_over_3.6_angstrom_from_the_semiconductors": 12, "structure_from_the_learned_potential": {"lattice_angstrom": [[0.0, 5.61, 0.0], [-4.858, -2.805, 0.0], [-3.618, -0.835, 38.857]], "species": ["Rh", "Rh", "Rh", "La", "Rh", "La", "O", "O", "O", "Zn", "Zn", "O", "O", "O", "Zn", "Zn", "Zn", "O", "O", "O", "Zn", "Zn", "Zn", "O", "O", "O", "Zn", "Zn", "Zn", "O", "O", "O", "Zn", "Zn", "Zn", "O", "O", "O", "Zn", "Zn", "Zn", "O", "O", "O", "Zn", "Zn", "Zn", "Zn", "Zn", "Zn", "O", "O", "O", "La", "La", "O", "O", "O", "Zn", "Zn", "La", "Rh", "Rh", "Rh", "Rh", "Rh", "La", "Rh", "Rh", "Rh", "La", "Rh", "La"], "cartesian_positions_angstrom": [[-0.953, 0.279, -14.632], [-0.927, 3.285, -14.628], [-3.212, -1.038, -14.623], [-3.276, 1.818, -12.955], [-0.097, 1.779, -12.746], [-1.624, 4.662, -11.075], [-1.646, 2.326, -10.983], [-4.434, 3.001, -10.969], [-3.61, 0.262, -10.94], [-4.848, -0.937, -9.989], [-3.225, 1.872, -9.874], [-1.617, 4.673, -8.424], [-4.856, -0.936, -8.092], [-3.235, 1.873, -8.003], [-3.161, -0.062, -7.498], [-0.091, -0.036, -7.497], [-1.6, 2.902, -7.495], [-3.227, -0.01, -5.554], [-0.016, -0.003, -5.554], [-1.615, 2.822, -5.552], [0.0, 1.87, -4.896], [-1.62, 4.676, -4.867], [-3.239, 1.87, -4.905], [0.0, 1.87, -2.929], [-1.619, 4.675, -2.929], [-3.239, 1.87, -2.929], [-3.239, 0.0, -2.296], [0.0, 0.0, -2.296], [-1.619, 2.805, -2.296], [-3.239, 0.0, -0.316], [0.0, 0.0, -0.316], [-1.619, 2.805, -0.316], [0.0, 1.87, 0.316], [-1.619, 4.675, 0.316], [-3.239, 1.87, 0.316], [0.0, 1.87, 2.296], [-1.619, 4.675, 2.296], [-3.239, 1.87, 2.296], [-3.239, 0.0, 2.929], [0.0, 0.0, 2.929], [-1.619, 2.805, 2.929], [-3.279, -0.01, 4.912], [-0.018, 0.024, 4.924], [-1.569, 2.795, 4.968], [0.023, 1.866, 5.818], [-1.656, 4.661, 5.638], [-3.237, 1.878, 5.243], [-5.376, -0.381, 8.517], [-0.892, 0.108, 7.678], [-3.038, 4.413, 7.807], [-5.411, 3.284, 9.556], [-2.144, 3.232, 9.197], [-3.742, 5.812, 9.427], [-6.954, 2.153, 10.933], [-3.676, 2.162, 10.624], [-7.108, 4.006, 12.366], [-3.558, 3.904, 12.402], [-5.291, 1.551, 12.509], [-3.712, 0.962, 13.765], [-6.964, 0.879, 13.803], [-5.322, 3.683, 13.941], [-2.906, 5.129, 15.833], [-2.897, 2.322, 15.86], [-5.339, 0.887, 15.818], [-6.929, 0.941, 17.882], [-3.745, 0.907, 17.856], [-5.334, 3.717, 17.674], [-2.92, 2.33, 19.928], [-5.33, 0.94, 19.964], [-2.911, 5.143, 19.948], [-5.34, 3.753, 21.235], [-3.703, 0.945, 22.142], [-6.954, 0.945, 22.599]]}, "structure_relaxed_in_r2scan": {"lattice_angstrom": [[0.0, 5.61, 0.0], [-4.858, -2.805, 0.0], [-3.604, -0.833, 38.921]], "species": ["Rh", "Rh", "Rh", "La", "Rh", "La", "O", "O", "O", "Zn", "Zn", "O", "O", "O", "Zn", "Zn", "Zn", "O", "O", "O", "Zn", "Zn", "Zn", "O", "O", "O", "Zn", "Zn", "Zn", "O", "O", "O", "Zn", "Zn", "Zn", "O", "O", "O", "Zn", "Zn", "Zn", "O", "O", "O", "Zn", "Zn", "Zn", "Zn", "Zn", "Zn", "O", "O", "O", "La", "La", "O", "O", "O", "Zn", "Zn", "La", "Rh", "Rh", "Rh", "Rh", "Rh", "La", "Rh", "Rh", "Rh", "La", "Rh", "La"], "cartesian_positions_angstrom": [[-0.947, 0.299, -14.662], [-0.925, 3.27, -14.667], [-3.232, -1.033, -14.666], [-3.266, 1.828, -12.988], [-0.087, 1.794, -12.759], [-1.621, 4.663, -11.056], [-1.657, 2.338, -10.963], [-4.439, 2.987, -10.95], [-3.602, 0.258, -10.936], [-4.852, -0.941, -10.01], [-3.229, 1.864, -9.871], [-1.618, 4.671, -8.424], [-4.857, -0.938, -8.107], [-3.236, 1.869, -7.999], [-3.165, -0.066, -7.501], [-0.09, -0.033, -7.501], [-1.598, 2.897, -7.498], [-3.228, -0.013, -5.55], [-0.016, -0.004, -5.549], [-1.613, 2.82, -5.548], [0.001, 1.869, -4.9], [-1.619, 4.675, -4.872], [-3.239, 1.869, -4.913], [0.0, 1.87, -2.929], [-1.619, 4.675, -2.929], [-3.239, 1.87, -2.929], [-3.239, 0.0, -2.296], [0.0, 0.0, -2.296], [-1.619, 2.805, -2.296], [-3.239, 0.0, -0.316], [0.0, 0.0, -0.316], [-1.619, 2.805, -0.316], [0.0, 1.87, 0.316], [-1.619, 4.675, 0.316], [-3.239, 1.87, 0.316], [0.0, 1.87, 2.296], [-1.619, 4.675, 2.296], [-3.239, 1.87, 2.296], [-3.239, 0.0, 2.929], [0.0, 0.0, 2.929], [-1.619, 2.805, 2.929], [-3.287, -0.011, 4.9], [-0.013, 0.016, 4.897], [-1.573, 2.801, 4.944], [0.019, 1.863, 5.819], [-1.65, 4.667, 5.635], [-3.233, 1.878, 5.28], [-5.399, -0.385, 8.544], [-0.839, 0.109, 7.656], [-3.023, 4.458, 7.842], [-5.409, 3.304, 9.514], [-2.149, 3.241, 9.205], [-3.738, 5.772, 9.393], [-6.942, 2.144, 10.957], [-3.682, 2.14, 10.609], [-7.109, 4.0, 12.365], [-3.547, 3.872, 12.396], [-5.278, 1.548, 12.508], [-3.693, 0.975, 13.785], [-6.984, 0.887, 13.826], [-5.32, 3.684, 13.962], [-2.9, 5.135, 15.821], [-2.913, 2.33, 15.868], [-5.343, 0.912, 15.802], [-6.903, 0.965, 17.869], [-3.77, 0.886, 17.826], [-5.334, 3.723, 17.732], [-2.917, 2.319, 19.91], [-5.314, 0.938, 19.976], [-2.906, 5.166, 19.95], [-5.323, 3.75, 21.264], [-3.69, 0.946, 22.158], [-6.948, 0.935, 22.611]]}}], "notes_on_the_results": {"notes": ["in cell 1 one or more of the contact's atoms have at least four O neighbours, as in their oxide, which the mixed layer's thickness can miss; the barrier is that of this reacted interface", "at electron barriers under 0.37 eV the Fermi level is inside r²SCAN's own conduction band, whose electrons may hold the barrier up", "in its cell the two crystals have mixed, so the interface isn't abrupt: the barrier there is that of the mixed layer found, and not of the contact's own crystal and face, and the interface energy includes the heat of that reaction, as far as this thin cell and short search let it go", "the search could add or remove atoms at the chemical potentials given, as if from a reservoir, and the interface energy includes what that gained; had the two crystals been their only source, with pure elements left over, the same cells would give −0.05 J/m², or less if those elements reacted in turn"]}, "run_times": ["structure search with the learned potential PET-MAD, 3 runs (73 to 200 atoms): 473 to 1,896 s each on 16 vCPUs (AMD EPYC).", "r²SCAN relaxation in our DFT code (73 atoms): 76 s on 16 vCPUs (AMD EPYC).", "r²SCAN single point in our DFT code (73 atoms): 162 s on 16 vCPUs (AMD EPYC)."]}